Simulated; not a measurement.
{"property": "XPS core-level shifts at a defect", "host": "crystalline InGaZnO₄, with Ga and Zn ordered in rows", "formula": "InGaZnO4", "space_group": "P2/m", "defect": "Al on a site of Ga next to Sn on a site of In", "symbol": "Al_Ga–Sn_In(+1)", "charge": 1, "series": ["Core-level shifts of Sn in crystalline InGaZnO₄, with Ga and Zn ordered in rows", "Core-level shifts of Al in crystalline InGaZnO₄, with Ga and Zn ordered in rows", "Core-level shifts of the host's atoms around a guest on a site of Ga next to Sn on a site of In in crystalline InGaZnO₄, with Ga and Zn ordered in rows"], "method": "Every value is calculated by DFT, and not measured, in the plane-wave PAW program VASP 6.6.1. The cell has 168 sites, on a lattice from r²SCAN in our DFT code, with one mean-value k-point, a cutoff of 410 eV, a finer grid for the density than usual and the PAW files Al_GW, Ga_d_GW, In_d, O, Sn_d and Zn. The start is the lowest state of this charge in an earlier search of many sites, shapes and spins, in r²SCAN and HSE06. Its relaxation is in the meta-GGA r²SCAN, as a closed shell. That state's bonds, charges and core levels are used to choose at most three atoms, within 5.5 Å of the defect. On that structure, r²SCAN, the screened hybrid HSE06 and the GGA PBEsol give each one's binding energy as the difference of two total energies (ΔSCF), without and with a whole core hole. Its electron leaves the cell, the valence electrons relax, and the atoms and the other core electrons are held. The hole has no spin, and there is no spin–orbit coupling. Such an energy holds a constant of the PAW file, so only its shift is given, from a reference in the same supercell. Our own code aligns each cell with the perfect one by its far atoms' core levels, and takes out the potential of a charged defect's images, as Kumagai and Oba's point charges (Phys. Rev. B 89, 195205) in the crystal's calculated static permittivity. Bader charges are from critic2, with the smooth valence density summed in the whole density's basins, so they can differ from all-electron ones. The warm-ups start from neutral atoms' density, which in a charged cell draws a harmless warning from VASP's mixer (BRMIX).", "definitions": "A positive shift is to a higher binding energy. It's that between two peaks of one sample, with one Fermi level, in the limit of few defects. A defect that moves the Fermi level also moves all the peaks together, which isn't counted. A charged defect's own potential is counted, with no screening by free carriers or by a nearby defect of the other sign. The initial-state part is from the Kohn–Sham core level in the ground state, and the screening part is the rest, which is negative where the electrons screen the hole better than at the reference. The final state is the one that an SCF with a closed shell reached, and there are no satellites, widths or intensities. Few atoms lie beside a dilute defect, so a shift doesn't show that its peak could be seen. A small v is a vacancy.", "lab_check": "This method missed its lab check, whose mark was a mean miss of 25%. On 36 shifts of a host's atom with one or two known bonds changed, r²SCAN's mean miss was 0.63 eV, or 56% of the measured shifts' mean size (59% in HSE06 and 52% in PBEsol). Of the 34 that were measured at 0.3 eV or more, it gave 33 the right sign and 1 almost no shift, but it gave the smaller shift of Si–H in silicon the wrong sign. All are lines of O, C, Si, Ge or As, so no metal's line was checked, and none was measured at a lone defect in a bulk crystal. They are of the same bond at a surface, at an interface or in a film, where its strain, screening and charge differ. Our shift was too large in 13 of the 14 where our defect was charged (mostly O–H), and too small in 15 of the 22 where it was neutral. On 6 shifts between two forms of a guest, mostly in heavily doped or implanted samples, r²SCAN's mean miss was 2.55 eV (89%), with every sign right. Most of that miss is from two shifts in SiO₂ between forms of opposite charge, which it made about 2.5 times too large.", "known_error": "In our tests in r²SCAN, a cell about twice as large moved 35 shifts at 16 charged defects by a mean 0.02 eV (1.5% of their mean size) and at most 0.08, and 12 shifts at 6 neutral ones by a mean 0.04 eV (6%) and at most 0.15, at a deep defect in silicon. A cutoff of 600 eV with harder PAW files for the light elements moved 20 shifts by a mean 0.01 eV (0.7%). Like atoms' core levels in the perfect cells differ by up to 0.04 eV, and mostly by under 0.01, so a shift of under 0.1 eV means little. Searching 61 defects again, with three times the random moves, found a lower state at 7 of their 183 stable charges (4%).", "notes": ["In our tests on a few gas molecules, the frozen core of this PAW file for Al put two Al 2p shifts a mean 0.15 eV (12%) off all-electron ΔSCF's in PySCF."], "lines": [{"line": "Sn 3d", "atom": "Sn1", "which": "the defect's own Sn", "neighbours_in_r²SCAN": "6 O at 2.08 to 2.14 Å", "Bader_charge_in_r²SCAN_e": 2.49, "against": "the line of Sn_Ga(+1) in the same crystal", "shift_eV": {"r²SCAN": -0.28, "HSE06": -0.32, "PBEsol": -0.29}, "agreement_between_methods": "The three methods agree on the sign. They span 0.04 eV, or 13% of their mean size.", "parts_in_r²SCAN_eV": {"initial_state": -0.26, "screening": -0.02}, "alignment_and_images_included_in_r²SCAN_eV": -0.09, "reference_sites_in_r²SCAN": [{"neighbours": "5 O at 1.97 to 2.12 Å", "Bader_charge_e": 2.44}]}, {"line": "Al 2p", "atom": "Al2", "which": "the defect's own Al", "neighbours_in_r²SCAN": "5 O at 1.80 to 2.05 Å", "Bader_charge_in_r²SCAN_e": 2.5, "against": "the line of Al_Ga(0) in the same crystal", "shift_eV": {"r²SCAN": 0.32, "HSE06": 0.33, "PBEsol": 0.31}, "agreement_between_methods": "The three methods agree on the sign. They span 0.02 eV, or 6% of their mean size.", "parts_in_r²SCAN_eV": {"initial_state": 0.31, "screening": 0.01}, "alignment_and_images_included_in_r²SCAN_eV": 0.28, "reference_sites_in_r²SCAN": [{"neighbours": "5 O at 1.80 to 2.08 Å", "Bader_charge_e": 2.5}]}, {"line": "O 1s", "atom": "O6", "which": "the O whose bonds the defect changes most, or one of several such, which is on or near a site of its own, 1.9 Å from the nearest part of the defect", "neighbours_in_r²SCAN": "1 Al at 1.94 Å, 1 Sn at 2.13 Å and 2 In at 2.27 Å", "Bader_charge_in_r²SCAN_e": -1.4, "against": "the line of O on the same kind of site in the perfect crystal", "shift_eV": {"r²SCAN": 0.55, "HSE06": 0.56, "PBEsol": 0.51}, "shift_from_the_mean_line_of_all_its_sites_eV": {"r²SCAN": 0.45, "HSE06": 0.46, "PBEsol": 0.39}, "agreement_between_methods": "The three methods agree on the sign. They span 0.05 eV, or 9% of their mean size.", "parts_in_r²SCAN_eV": {"initial_state": 0.46, "screening": 0.09}, "alignment_and_images_included_in_r²SCAN_eV": 0.27, "reference_sites_in_r²SCAN": [{"share": 0.25, "neighbours": "2 Ga at 1.88 to 2.15 Å and 2 Zn at 1.97 to 1.98 Å", "Bader_charge_e": -1.3, "shift_from_the_mean_eV": 0.07}, {"share": 0.25, "neighbours": "2 Ga at 1.89 to 1.90 Å and 2 Zn at 1.99 to 2.34 Å", "Bader_charge_e": -1.3, "shift_from_the_mean_eV": 0.27}, {"share": 0.25, "neighbours": "1 Zn at 1.98 Å and 3 In at 2.15 to 2.17 Å", "Bader_charge_e": -1.28, "shift_from_the_mean_eV": -0.24}, {"is_this_atom's": true, "share": 0.25, "neighbours": "1 Ga at 1.94 Å and 3 In at 2.21 to 2.23 Å", "Bader_charge_e": -1.3, "shift_from_the_mean_eV": -0.1}]}], "structure_in_r²SCAN": {"shape": "One Sn lies on a 6-fold site of In, with 6 O at 2.08 to 2.14 Å. One Al lies on a 5-fold site of Ga, with 5 O at 1.80 to 2.05 Å. Those two atoms are 3.61 Å apart. The site of In that holds Sn is of kind 1 of 2, which has 6 O at 2.17 to 2.23 Å in the perfect crystal.", "largest_force_eV_per_Å": 0.02, "triplet_above_the_closed_shell_at_this_structure_and_k_point_eV": 2.59, "nearest_and_most_shifted_atoms": {"columns": "atom, x, y and z (Å from the defect's middle), Bader charge (e), and initial-state shift (eV; Al 2p, Ga 2p, In 3d, O 1s, Sn 3d and Zn 2p) from its own site in the perfect crystal, or for one of the defect's own atoms from its reference", "rows": ["Sn1 0.817 0.472 1.541 +2.49 -0.26", "Al2 -0.817 -0.471 -1.541 +2.50 +0.31", "O3 0.721 0.422 -1.788 -1.44 -0.01", "O4 -2.373 0.455 -1.640 -1.44 +0.01", "O5 -0.797 -2.283 -1.640 -1.44 +0.02", "O6 -0.740 -0.429 0.395 -1.40 +0.46", "O7 -0.827 -0.478 -3.589 -1.37 +0.30", "O8 2.421 -0.414 0.567 -1.28 +0.68", "O9 -0.770 1.352 2.552 -1.28 +0.69", "O10 0.852 2.306 0.564 -1.28 +0.68", "O11 0.788 -1.346 2.553 -1.28 +0.68", "O12 2.386 1.380 2.677 -1.30 +0.60", "Ga13 0.771 0.448 -3.965 +1.93 +0.29", "Zn14 -0.885 -2.393 -4.070 +1.33 +0.30", "Zn15 -2.513 0.434 -4.072 +1.33 +0.29", "Ga16 -2.467 2.348 -1.503 +1.93 +0.25", "In17 -0.828 3.334 1.568 +1.94 +0.43", "In18 2.474 -2.387 1.570 +1.94 +0.43"]}, "references": {"Al_Ga(0)": "One Al lies on a 5-fold site of Ga, with 5 O at 1.80 to 2.08 Å.", "Sn_Ga(+1)": "One Sn lies on a 5-fold site of Ga, with 5 O at 1.97 to 2.12 Å."}, "primitive_cell_Å": ["6.6346 0.0248 0.0275", "-1.6479 2.8543 0.0000", "1.6985 0.9806 8.6074"], "supercell_matrix": [[-2, -3, 1], [0, 3, -1], [-1, -3, -1]], "nearest_image_Å": 13.2}, "run_times": ["r²SCAN relaxation in VASP, with core levels and a triplet's single point, 3 runs (168 atoms): 3,006 to 3,347 s each on 16 vCPUs (AMD EPYC).", "r²SCAN relaxation of the perfect cell in VASP, with core levels (168 atoms): 1,183 s on 16 vCPUs (AMD EPYC).", "r²SCAN single point in VASP, and its Bader charges in critic2, 4 runs (168 atoms): 760 to 1,367 s each on 16 vCPUs (AMD EPYC, Intel Xeon).", "r²SCAN single points without a core hole and with each, in VASP, from a semilocal warm-up, 4 runs (168 atoms): 1,573 to 2,673 s each on 16 vCPUs (AMD EPYC).", "HSE06 single point without a core hole, in VASP, from a semilocal warm-up, 4 runs (168 atoms): 2,800 to 5,039 s each on 16 vCPUs (AMD EPYC, Intel Xeon).", "HSE06 single point with a core hole, in VASP, from a semilocal warm-up, 9 runs (168 atoms): 2,610 to 3,961 s each on 16 vCPUs (AMD EPYC, Intel Xeon).", "PBEsol single points without a core hole and with each, in VASP, from a semilocal warm-up, 4 runs (168 atoms): 537 to 3,202 s each on 16 vCPUs (AMD EPYC).", "PBEsol single point without a core hole, in VASP, from a semilocal warm-up (168 atoms): 293 s on 16 vCPUs (AMD EPYC)."]}